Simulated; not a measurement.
{"formula": "CuTaN2", "space_group": "R-3m", "property": "refractive index and optical absorption", "method": {"name": "r²SCAN by independent particles, moved to HSE06's gap, without excitons, local fields, phonons or spin–orbit coupling", "program": "dft", "known_error": "In our tests on 54 crystals with direct gaps over 1.2 eV, it missed the refractive index measured below the gap by 3% on average, while Abbe numbers were about a quarter too high, and absorption near the edge was often only half the measured."}, "notes": ["The onsets share the error of HSE06's gap. In our tests on nine compounds of Cu with an early transition metal, HSE06 was usually too wide, by 0.3 eV on average, and in two such oxides of Ag it was within 0.25.", "Coordinates of k are in the reciprocal axes of the conventional cell."], "values": {"refractive_index_at_long_wavelengths": 3.33, "electronic_permittivity": 11.1, "refractive_index_at_589_nm": 4.2, "refractive_index_at_589_nm_by_polarisation": {"across c": 4.41, "along c": 3.77}, "birefringence_at_long_wavelengths": 0.254, "birefringence_at_589_nm": 0.641, "abbe_number": null, "onset_of_direct_absorption_at_1_per_μm_eV": 1.75, "onset_above_band_gap_eV": 0.22, "onset_of_direct_absorption_at_10_per_μm_eV": 1.9, "direct_absorption_at_589_nm_per_μm": 16, "efficiency_of_an_ideal_solar_cell_0.5_μm_thick_by_direct_absorption_percent": 23.7}, "structure": {"cell": {"a": 3.139, "c": 17.389}, "sites": [["Cu", "3a", 0, 0, 0], ["Ta", "3b", 0, 0, 0.5], ["N", "6c", 0, 0, 0.1061]], "relaxed_in": "r²SCAN", "starting_structure": "a calculated one from the Materials Project"}, "ground_state": {"method": "r²SCAN", "program": "dft", "energy_above_hull_meV_per_atom": 149, "magnetic_order": "none"}, "notes_on_the_results": {"notes": ["Every transition is moved up by 0.76 eV, which makes the least direct gap 1.75 eV, as in HSE06. The band gap in HSE06 is 1.53 eV, and without phonons nothing is absorbed between the two.", "The transition across r²SCAN's least direct gap, at the zone-boundary point k = (0.5, 0, 0.5), is allowed: its Kane energy 2|p|²/m is 1.71 eV, as a mean over polarisations (1.3 across c and 2.4 along c).", "Up to 9 eV, the mean ε₂, smoothed, has peaks of 15 at 2.9 eV, 10 at 5.3 eV and 7.9 at 8.8 eV.", "Light of 589 nm lies above the direct gap, so the index there is the real part of a complex one, which we haven't tested and which can change fast with the wavelength. The mean index doesn't rise from 656 nm to 486, where it is 4.23 and 3.99, so it has no Abbe number.", "Sunlight (AM1.5G) offers 27.9 mA/cm² above the band gap of 1.53 eV, of which a film 500 nm thick on a mirror, with no reflection at its front, absorbs 21.0 by direct transitions. With only the radiative loss of a perfect absorber with that gap, a film's efficiency would be 23.7%.", "Spin–orbit coupling, which is left out, narrows the band gap by 0.08 eV, but hardly changes the least direct one.", "The remaining notes are on the crystal's structure and ground state.", "At its size, the gap in r²SCAN is typically 20 to 40% too narrow, by our tests, and can be under half the real one."]}, "run_times": {"this_property": ["HSE06 single point with band energies (4 atoms, 432 k-points, bands at 4 k-points): 12 s on 16 vCPUs (AMD EPYC).", "r²SCAN single point with independent-particle optics, 2 runs (4 atoms, 722 k-points): 6 s (1 k-point for the optics, 11 empty bands) and 5.5 min (17 empty bands) on 4 vCPUs (AMD EPYC).", "Together these used 26 vCPU-minutes."]}}